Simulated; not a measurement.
{"formula": "Zr6Co23", "space_group": "Fm-3m", "property": "a calculation that gave no result", "of": {"calculation": "the Boltzmann equation for a magnet"}, "method": {"name": "An attempt at harmonic phonons and their coupling to each spin's electrons by linear response in PBEsol, without spin–orbit coupling, and then at the Boltzmann equation", "program": "dft"}, "notes": ["The remaining notes are on the crystal's structure and ground state.", "r²SCAN can give a metal moments that are too large, or that the real one lacks, and can choose the wrong order."], "structure": {"cell": {"a": 11.482}, "sites": [["Zr", "24e", 0.2884, 0, 0], ["Co", "4a", 0, 0, 0], ["Co", "24d", 0, 0.25, 0.25], ["Co", "32f", 0.1221, 0.1221, 0.1221], ["Co", "32f", 0.3259, 0.3259, 0.3259]], "relaxed_in": "r²SCAN", "starting_structure": "a measured one from the Crystallography Open Database"}, "ground_state": {"method": "r²SCAN", "program": "dft", "energy_above_hull_meV_per_atom": 0, "magnetic_order": "ferromagnetic"}, "notes_on_the_results": {"notes": ["It was stopped before it finished."]}, "run_times": {"this_calculation": ["PBEsol single point (29 atoms, 3×3×3 k-mesh, spin-polarised): 21 s on 4 vCPUs (Intel Xeon).", "PBEsol single point (29 atoms, 6×6×6 k-mesh, spin-polarised): 29 s on 16 vCPUs (Intel Xeon).", "PBEsol relaxation (29 atoms, 5×5×5 k-mesh, spin-polarised, 6 steps): 28 s on 16 vCPUs (Intel Xeon).", "PBEsol DFPT electron–phonon coupling with its ground state and Boltzmann resistivity, unfinished (29 atoms, 108 k-points, 4-point q-mesh, spin-polarised): 20 h on 60 vCPUs (Intel Xeon).", "Together these used 1200 vCPU-hours."]}}